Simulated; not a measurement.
{"series": "Capture at the (+1/0) level of Ga on an anion's site, in several hosts", "what_changes": "the host", "about": "These values are gathered from the members' own records, and the series may have further members that aren't given here. A pair of members is compared in the methods that have both. The methods disagree on it if two put it in opposite orders, each by more than any stated margin, and it's otherwise too close to tell if one is within that margin. Signs are counted likewise. A percentage is null where the mean size is within the margin. Agreement between methods doesn't show that they're right.", "quantities": [{"quantity": "the level above the valence band, in eV", "methods_and_checks": ["DFT, in supercells of 120 to 224 sites, with the screened hybrid HSE06, r²SCAN with 1/ε∞ of exact exchange (DD-r²SCAN), the middle-range hybrid HISS and plain r²SCAN. Each has its own band edges and its own curves, along the line between the two charges' minima. A small v is a vacancy. HSE06's levels passed their lab check, missing 55 measured ones, mostly in Si, Ge and GaN, by 0.13 eV on average (10% of the gap), while HISS's and r²SCAN's failed it. HSE06's differences within a host missed by 0.14 eV, nearly their own mean size, its only three in oxides were about 0.4 eV too shallow, and no gate oxide or silicon nitride was checked."], "members": [{"member": "Ga_As in zinc-blende GaAs", "note": "Its own record has further notes. It's outside the gap in r²SCAN.", "HSE06": 0.11, "DD-r²SCAN": 0.09, "r²SCAN": -0.08}, {"member": "Ga_P in zinc-blende InP", "note": "Its own record has further notes."}, {"member": "Ga_P in zinc-blende GaP", "note": "Its own record has further notes.", "HSE06": 0.45, "DD-r²SCAN": 0.44, "HISS": 0.62, "r²SCAN": 0.19}, {"member": "Ga_N in wurtzite GaN", "HSE06": 2.14, "DD-r²SCAN": 2.35, "HISS": 2.51, "r²SCAN": 1.57}]}, {"quantity": "the mean of the two charges' relaxation energies, in eV", "methods_and_checks": ["DFT, in supercells of 120 to 224 sites, with the screened hybrid HSE06, r²SCAN with 1/ε∞ of exact exchange (DD-r²SCAN), the middle-range hybrid HISS and plain r²SCAN. Each has its own band edges and its own curves, along the line between the two charges' minima. A small v is a vacancy. These missed their lab check: 20 in HSE06, mostly in GaN, were too large by 0.17 eV on average (53% of their mean), as an offset and not a factor, though changes within a host were good to 28%."], "members": [{"member": "Ga_As in zinc-blende GaAs", "note": "Its own record has further notes. r²SCAN's rests on an extended curve."}, {"member": "Ga_P in zinc-blende InP", "note": "Its own record has further notes.", "DD-r²SCAN": 0.27, "HISS": 0.32}, {"member": "Ga_P in zinc-blende GaP", "note": "Its own record has further notes.", "HISS": 0.33}, {"member": "Ga_N in wurtzite GaN", "HSE06": 0.57, "DD-r²SCAN": 0.58, "HISS": 0.62, "r²SCAN": 0.52}]}, {"quantity": "the classical barrier to capturing an electron, in eV, where the level is in the gap and the curves give one under 2.5", "methods_and_checks": ["DFT, in supercells of 120 to 224 sites, with the screened hybrid HSE06, r²SCAN with 1/ε∞ of exact exchange (DD-r²SCAN), the middle-range hybrid HISS and plain r²SCAN. Each has its own band edges and its own curves, along the line between the two charges' minima. A small v is a vacancy. These missed their lab check: half of 16 in HSE06 were 0.12 to 2.3 eV where the measured activation energy is under 0.09, so a high one doesn't show that the real capture is slow."], "members": [{"member": "Ga_As in zinc-blende GaAs", "note": "Its own record has further notes. HSE06's, DD-r²SCAN's and HISS's rest on an extended curve."}, {"member": "Ga_P in zinc-blende InP", "note": "Its own record has further notes. HSE06's, DD-r²SCAN's, HISS's and r²SCAN's rest on an extended curve."}, {"member": "Ga_P in zinc-blende GaP", "note": "Its own record has further notes. HSE06's, DD-r²SCAN's, HISS's and r²SCAN's rest on an extended curve."}, {"member": "Ga_N in wurtzite GaN", "note": "HSE06's, DD-r²SCAN's, HISS's and r²SCAN's rest on an extended curve.", "HSE06": 0.09, "r²SCAN": 0.03}]}, {"quantity": "the classical barrier to capturing a hole, in eV, where the level is in the gap and the curves give one under 2.5", "methods_and_checks": ["DFT, in supercells of 120 to 224 sites, with the screened hybrid HSE06, r²SCAN with 1/ε∞ of exact exchange (DD-r²SCAN), the middle-range hybrid HISS and plain r²SCAN. Each has its own band edges and its own curves, along the line between the two charges' minima. A small v is a vacancy. These missed their lab check: half of 16 in HSE06 were 0.12 to 2.3 eV where the measured activation energy is under 0.09, so a high one doesn't show that the real capture is slow."], "members": [{"member": "Ga_As in zinc-blende GaAs", "note": "Its own record has further notes.", "HSE06": 0.02, "DD-r²SCAN": 0.02, "HISS": 0.0}, {"member": "Ga_P in zinc-blende InP", "note": "Its own record has further notes.", "HSE06": 0.05, "DD-r²SCAN": 0.06, "HISS": 0.13, "r²SCAN": 0.0}, {"member": "Ga_P in zinc-blende GaP", "note": "Its own record has further notes.", "HSE06": 0.03, "DD-r²SCAN": 0.04, "r²SCAN": 0.0}, {"member": "Ga_N in wurtzite GaN"}]}]}